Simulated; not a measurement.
{"step": "TiCpCl3* + H* → TiCpCl2* + HCl*", "abbreviations": {"Cp": "cyclopentadienyl, C5H5"}, "face": "TiSi(210)", "about": "Part of a network of reactions for the thermal atomic layer deposition of TiSi on itself. The slab was cut from the crystal at rev-vdW-DF2's lattice (a = 6.520, b = 3.632, c = 4.994 Å), and is 8.2 Å thick, with its lowest 56% of atoms held and Si outermost. In rev-vdW-DF2 it had the lowest surface energy of 38 endings of 9 low-index faces that aren't polar, each in its smallest cell, at chemical potentials midway between those of the film's equilibria with its two neighbouring solids. In rev-vdW-DF2's tests of this slab with Cl, CO and an adatom, a finer k-mesh than the energies' moved an energy of adsorption by up to 0.005 eV (0.3%), a wider cell (where the site was the same) by 0.006 eV (0.4%), and more held layers by 0.03 eV (1.6%), where the percentages are of those energies' mean size.", "method": "Plane-wave PAW DFT in our DFT code. rev-vdW-DF2 made the structures and vibrations, from starts that learned potentials proposed, and r²SCAN+rVV10, optB88-vdW and RPBE are single points on those structures. optB88-vdW is close kin to rev-vdW-DF2, so their agreement shows little, and RPBE has no dispersion, so it binds large fragments too weakly. A star marks what is adsorbed. Each fragment is alone in its cell on a clean face, where a film that grows is crowded and rough. Energies are electronic, with no zero-point energy unless they say so. The slab is Ti32Si32, with its lowest 36 atoms held, in a cell of 0.97 nm² by 27.5 Å, with a dipole correction. Its k-mesh is 2×2 shifted for structures and 3×3 shifted for energies, which are extrapolated from a Gaussian smearing of 0.2 eV. Each energy had a search for lower electronic states. rev-vdW-DF2's also tested for a magnet, and the other methods have spin only where it found one. Wavenumbers are with the slab held still, so by the reduced mass the stretch of a bond to one of its atoms is too low, by up to about half where that atom is much the lighter. Reactants and products are each at their lowest found, and apart, from runs that aren't among those timed here. For a metal complex that any cycle doses, a whole silane, H2, O2, O3 and N2O, that is only among the forms in which it lands from the gas. Atoms count as bonded within 1.22 times the sum of their covalent radii plus 0.1 Å, and hollows of different stacking aren't told apart.", "search": "The learned potential PET-MAD began 36 scans and 80 guesses with the bonds half made, and refined the lowest, which it also tried at 24 other places. Another learned potential climbed from 32 copies of the lowest tops. DFT tried 3 of the lowest paths, and a lower one may exist. Moves between sites and conformers are taken to be faster than the step. One calculator jumped between all these structures, which is the likely cause of any warning on its trajectory's energy.", "known_errors": ["Against 15 barriers of small molecules on Ru, Rh, Ir and NiAl, derived from measurements (three are those of functionals that match molecular beams, one of them RPBE), the mean absolute error was 0.41 eV (46% of the mean size) in rev-vdW-DF2, 0.50 (55%) in r²SCAN+rVV10, 0.35 (39%) in optB88-vdW and 0.16 (18%) in RPBE. On average rev-vdW-DF2 put the 7 from the gas 0.56 eV (77%) too low, the 5 splittings on the surface 0.29 eV (31%) too low and the 3 recombinations 0.28 eV (22%) too high. In rev-vdW-DF2, 29 differences between them of over 0.2 eV (0.87 on average) were 58% off, and 86% had the right sign. So rev-vdW-DF2 missed our pass mark (0.2 eV and 25%, with differences under 50% off and 85% right in sign). RPBE met it. Trends between faces are barely tested. No measured case had a halogen, a precursor or a large ligand, or was on Mo or a silicide.", "In all 26 whole reactions that were checked against tabulated enthalpies (of metal halides, carbonyls and RuO₄), all four methods put the way from the gaseous precursor to the film too far uphill, by a mean 1.6 to 1.9 eV a molecule (47% to 57% of the mean size). Their spread doesn't show this error, and how it's shared among the steps is unknown.", "A random 162 steps were searched again on PET-MAD alone, about three times as hard and from another seed. In rev-vdW-DF2 its top was over 0.1 eV lower (about 14% of a typical barrier) in 24, and that much higher in 11. Only 10 of the lower ones were converged saddles that lead to the products, and those were at most 0.5 eV lower.", "As a test of the program alone, VASP made r²SCAN+rVV10 single points on the same structures for 1099 steps of smaller fragments without spin. Its barriers differed from our DFT code's by a mean 0.004 eV (0.6% of their mean size), and by at most 0.03."], "outcome": "On the lowest proposed path DFT couldn't converge this step's saddle, so the barrier is only an estimate, which may be too high or too low. The top is no stationary point: DFT relaxed it with its reacting coordinates held where PET-MAD's path was highest, and with springs on any other bond within the adsorbate that was about to part. ", "reaction_energy_eV": {"rev-vdW-DF2": 0.72, "r²SCAN+rVV10": 0.75, "optB88-vdW": 0.83, "RPBE": 0.6, "range": "0.23 eV, 32% of their mean size (0.11 eV without RPBE)", "signs": "agree"}, "in_rev-vdW-DF2": {"apart": {"TiCpCl3*": "Ti to 1 Si; Cl to 1 Ti (×3)", "H*": "H to 1 Si and 2 Ti", "TiCpCl2*": "Ti to 2 Si and 3 Ti; Cl to 1 Ti (×2)", "HCl*": "Cl to 1 Ti"}, "at_the_top": {"bonds_to_the_slab_Å": {"Ti1–Si(s)": [2.51], "Ti1–Ti(s)": [3.18], "Cl13–Ti(s)": [2.73], "Cl14–Ti(s)": [2.48]}, "own_bonds_Å": {"Ti1–C2": 2.38, "Ti1–C4": 2.4, "C2–C4": 1.42, "Ti1–C6": 2.37, "C4–C6": 1.42, "Ti1–C8": 2.35, "C6–C8": 1.42, "Ti1–C10": 2.35, "C2–C10": 1.42, "C8–C10": 1.42, "Ti1–Cl12": 2.29, "Ti1–Cl14": 2.32, "Cl13–H15": 1.29}, "bader_charge_e": -0.21, "bader_charges_e": {"Ti1": 1.55, "C2": -0.15, "C4": -0.12, "C6": -0.14, "C8": -0.14, "C10": -0.15, "Cl12": -0.66, "Cl13": -0.32, "Cl14": -0.66}, "work_function_eV": {"clean": 4.59, "with_it": 3.85}, "d_band_centre_of_the_bonded_atoms_when_clean_eV": 0.99, "largest_move_of_a_slab_atom_Å": 0.15, "wavenumbers_cm-1": "310i 36 39 46 72 78 88 93 100 115 138 158 170 219 274 278 294 326 363 396 590 596 784 787 805 828 831 875 901 1004 1012 1053 1055 1124 1248 1358 1363 1425 1426 2784 3113 3132 3145 3154 3164", "structure_Å": "Ti1 0.00 0.00 2.30; C2 1.73 -1.47 3.02; H3 2.53 -1.74 2.33; C4 1.74 -0.36 3.91; H5 2.54 0.36 4.01; C6 0.50 -0.33 4.59; H7 0.18 0.42 5.31; C8 -0.27 -1.43 4.14; H9 -1.28 -1.68 4.47; C10 0.49 -2.14 3.17; H11 0.19 -3.04 2.63; Cl12 -2.14 0.81 2.30; Cl13 -2.59 -2.89 2.31; Cl14 1.22 1.96 2.06; H15 -3.47 -1.98 2.60; Ti(s) 1.47 1.17 -0.27; Si(s) -0.09 -1.00 0.00; Ti(s) -2.33 -2.24 -0.33"}}, "run_times": ["a search for a fragment's poses with the learned potential PET-MAD (78 atoms): 855 s on 16 vCPUs (AMD EPYC).", "a search for a step's saddles with the learned potential PET-MAD (79 atoms): 2,926 s on 16 vCPUs (Intel Xeon).", "rev-vdW-DF2 search for a saddle and its ends in our DFT code, with the learned potential PET-MAD choosing the steps, 2 runs (79 atoms): 637 to 6,557 s each on 16 vCPUs (Intel Xeon).", "rev-vdW-DF2 relaxation of a slab in our DFT code (64 atoms): 52 s on 16 vCPUs (Intel Xeon).", "rev-vdW-DF2 single point on a slab in our DFT code, with a search for lower electronic states, 3 runs (64 to 79 atoms): 33 to 312 s each on 16 vCPUs (AMD EPYC, Intel Xeon).", "r²SCAN+rVV10 single point on a slab in our DFT code, with a search for lower electronic states, 2 runs (64 to 79 atoms): 89 to 123 s each on 16 vCPUs (AMD EPYC).", "optB88-vdW single point on a slab in our DFT code, with a search for lower electronic states, 2 runs (64 to 79 atoms): 43 to 67 s each on 16 vCPUs (Intel Xeon).", "RPBE single point on a slab in our DFT code, with a search for lower electronic states, 2 runs (64 to 79 atoms): 33 to 44 s each on 16 vCPUs (AMD EPYC, Intel Xeon).", "searches for saddles and their ends with a learned potential, and not DFT (79 atoms): 45 s on one shared H100.", "rev-vdW-DF2 force constants of an adsorbate by finite differences in our DFT code, 3 runs (79 atoms): 302 to 1,412 s each on 16 vCPUs (AMD EPYC, Intel Xeon)."]}